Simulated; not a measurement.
{"formula": "Ca4O(PO4)2", "space_group": "P2_1", "property": "second-order optical susceptibility", "method": {"name": "r²SCAN perturbation theory to third order, for the electrons at low frequency with the ions held", "program": "The DFT code, with our own scripts for the figures over directions", "known_error": "In our tests on 17 crystals with gaps over 1.5 eV in r²SCAN, a main entry was typically 15% from the one measured with infrared light and at worst 3 times it, in NaNO₂, and small entries were far rougher."}, "notes": ["The response has local fields but no excitons, and keeps r²SCAN's own gap, which is about 5.1 eV on its k-mesh, though a mesh can miss the band edges.", "d is half of χ⁽²⁾, in Voigt's notation with x, y and z along a, b and c. Symmetry, and Kleinman's at low frequency, gives the entries that aren't listed, and all change sign in the inverted crystal.", "A powder's d is Kurtz and Perry's root mean square over orientations, which ignores phase matching. The largest d is a size, without its sign.", "Miller's ratio is the powder's d over the cube of the mean linear susceptibility.", "The remaining notes are on the crystal's structure and ground state.", "The gap in r²SCAN is typically 20 to 30% too narrow, by our tests."], "values": {"powder_d_pm_per_V": 0.09, "largest_d_with_pump_and_harmonic_polarised_alike_pm_per_V": 0.15, "light_polarised_for_that_d": "at θ = 60° from z and φ = 40° from x", "d_pm_per_V": {"d14": -0.08, "d16": -0.08, "d22": 0.04, "d23": -0.03}, "refractive_indices_for_light_polarised": {"at θ = 77° from z and φ = 180° from x": 1.675, "along b": 1.677, "at θ = 13° from z and φ = 0° from x": 1.684}, "miller_ratio_pm_per_V": 0.015}, "measured": ["Measured: refractive index 1.651 (at 589 nm, middle principal value).", "Measured: refractive index 1.643 (monoclinic (hilgenstockite), at 589 nm, least principal value)."], "structure": {"cell": {"a": 6.999, "b": 11.944, "c": 9.432, "beta": 90.85}, "sites": [["Ca", "2a", 0.0133, 0, 0.3628], ["Ca", "2a", 0.0324, 0.7748, 0.8935], ["Ca", "2a", 0.2301, 0.2348, 0.4683], ["Ca", "2a", 0.248, 0.5098, 0.0127], ["Ca", "2a", 0.2583, 0.0395, 0.7436], ["Ca", "2a", 0.2708, 0.7312, 0.2526], ["Ca", "2a", 0.4675, 0.2297, 0.1027], ["Ca", "2a", 0.4867, 0.9848, 0.4127], ["P", "2a", 0.2319, 0.3229, 0.7852], ["P", "2a", 0.239, 0.008, 0.0895], ["P", "2a", 0.2368, 0.4726, 0.3198], ["P", "2a", 0.2904, 0.7571, 0.6248], ["O", "2a", 0.0425, 0.2985, 0.7064], ["O", "2a", 0.0797, 0.5491, 0.2612], ["O", "2a", 0.0825, 0.958, 0.9929], ["O", "2a", 0.096, 0.6955, 0.6263], ["O", "2a", 0.1653, 0.1172, 0.1596], ["O", "2a", 0.2089, 0.4347, 0.4745], ["O", "2a", 0.2288, 0.2952, 0.9446], ["O", "2a", 0.2309, 0.0592, 0.5099], ["O", "2a", 0.2476, 0.3655, 0.227], ["O", "2a", 0.2645, 0.6932, 0.0156], ["O", "2a", 0.2705, 0.4509, 0.774], ["O", "2a", 0.2901, 0.9293, 0.2137], ["O", "2a", 0.2891, 0.8419, 0.75], ["O", "2a", 0.3276, 0.8143, 0.4835], ["O", "2a", 0.3851, 0.2528, 0.7113], ["O", "2a", 0.4137, 0.0373, -0.0014], ["O", "2a", 0.4218, 0.5406, 0.314], ["O", "2a", 0.4585, 0.6748, 0.6578]], "relaxed_in": "r²SCAN", "starting_structure": "a measured one from the Crystallography Open Database"}, "ground_state": {"method": "r²SCAN", "program": "dft", "energy_above_hull_meV_per_atom": 0, "magnetic_order": "none"}, "run_times": {"this_property": ["r²SCAN DFPT Raman tensors and χ⁽²⁾ with their ground state (60 atoms, 4 k-points, 24-point k-mesh for the density and further k-points of its own for the field's response): 4.6 min on 16 vCPUs (Intel Xeon)."]}}